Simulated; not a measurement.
{"formula": "ZrFe6Ge6", "space_group": "Immm", "property": "plasma frequency and Fermi velocity", "method": {"name": "r²SCAN", "program": "The DFT code and BoltzTraP2 26.3.1", "known_error": "In our tests on 28 metals, its plasma frequencies missed the measured ones by 13% in the median and were mostly too high, most of all in the magnets Fe and FeSn, at 1.7 and 2.6 times the measured."}, "notes": ["BoltzTraP2 interpolated the bands from 702 irreducible k-points. The sums over the Fermi surface are at 300 K, without spin–orbit coupling. The plasma frequency is Drude's, unscreened. All electrons are taken to have one mean free path λ, which isn't calculated. Correlations that make electrons heavier are left out.", "These are the figures of the magnetic order that is given, and can change much with that order.", "The remaining notes are on the crystal's structure and ground state.", "r²SCAN puts the magnetic metals Cr, Fe and Co too low in energy beside many of their compounds, so one that has been made can seem unstable, most of all where that element is among its competing phases.", "r²SCAN can give a metal moments that are too large, or that the real one lacks, and can choose the wrong order."], "caution": "The crystal's structure or ground state is in some doubt; see the notes after the results.", "structure": {"cell": {"a": 5.084, "b": 8.09, "c": 8.792}, "sites": [["Zr", "2a", 0, 0, 0], ["Fe", "4h", 0, 0.2455, 0.5], ["Fe", "8k", 0.25, 0.25, 0.25], ["Ge", "4g", 0, 0.3419, 0], ["Ge", "4i", 0, 0, 0.3305], ["Ge", "4j", 0.5, 0, 0.1618]], "relaxed_in": "r²SCAN", "starting_structure": "a calculated one from the Alexandria database"}, "values": {"plasma_frequency_eV": 1.9, "rms_fermi_velocity_1e5_m_per_s": 2.27, "resistivity_times_mean_free_path_1e-16_ohm_m2": 36.4, "lowest_plasma_frequency_eV": 1.75, "highest_plasma_frequency_eV": 2.16, "resistivity_times_mean_free_path_along_best_axis_1e-16_ohm_m2": 32.2, "resistivity_times_mean_free_path_along_worst_axis_1e-16_ohm_m2": 41.5}, "ground_state": {"method": "r²SCAN", "program": "dft", "energy_above_hull_meV_per_atom": 17, "magnetic_order": "antiferromagnetic"}, "notes_on_the_results": {"notes": ["The plasma frequency is 2.16 eV along b, 1.78 along a and 1.75 along c, with a root mean square of 1.90. On their own k-mesh, these sums have 0.37 states per eV and atom at the Fermi level.", "The resistivity times λ is 32.2 × 10⁻¹⁶ Ω m² along b, 36.8 along a and 41.5 along c, with a harmonic mean of 36.4.", "The remaining notes are on the crystal's structure and ground state.", "The crystal lies 17 meV per atom above another structure of this formula, one from the Materials Project in space group P6/mmm."]}, "run_times": {"this_property": ["r²SCAN single point with band energies, 9 runs (26 atoms, 250 k-points, spin-polarised): from 76 s (bands at 52 k-points) to 4.9 min (bands at 320 k-points) on 16 vCPUs, summing to 25 min.", "BoltzTraP2, band interpolation and Boltzmann transport, 4 runs (26 atoms): from 3 s (22 bands, 52 irreducible k-points) to 8 s (24 bands, 702 irreducible k-points) on 4 vCPUs (AMD EPYC), summing to 19 s.", "Together these used 6.7 vCPU-hours."]}}